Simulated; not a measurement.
{"formula": "AgRhO3", "space_group": "R-3", "property": "plasma frequency and Fermi velocity", "method": {"name": "r²SCAN", "program": "The DFT code and BoltzTraP2 26.3.1", "known_error": "In our tests on 28 metals, its plasma frequencies missed the measured ones by 13% in the median and were mostly too high, most of all in the magnets Fe and FeSn, at 1.7 and 2.6 times the measured."}, "notes": ["BoltzTraP2 interpolated the bands from 1202 irreducible k-points. The sums over the Fermi surface are at 300 K, without spin–orbit coupling, averaged over magnetic domains. The plasma frequency is Drude's, unscreened. All electrons are taken to have one mean free path λ, which isn't calculated. Correlations that make electrons heavier are left out.", "These are the figures of the magnetic order that is given, and can change much with that order.", "The remaining notes are on the crystal's structure and ground state.", "Without a U, r²SCAN can turn an insulating oxide or halide with moments into a metal.", "r²SCAN can give a metal moments that are too large, or that the real one lacks, and can choose the wrong order."], "caution": "The crystal's structure or ground state is in some doubt; see the notes after the results.", "structure": {"cell": {"a": 5.239, "c": 15.408}, "sites": [["Ag", "6c", 0, 0, 0.134], ["Rh", "6c", 0, 0, 0.337], ["O", "18f", 0.0089, 0.3843, 0.9294]], "relaxed_in": "r²SCAN", "starting_structure": "a calculated one from the Open Quantum Materials Database"}, "values": {"plasma_frequency_eV": 1.28, "rms_fermi_velocity_1e5_m_per_s": 1.16, "resistivity_times_mean_free_path_1e-16_ohm_m2": 38.3, "lowest_plasma_frequency_eV": 0.97, "highest_plasma_frequency_eV": 1.41, "resistivity_times_mean_free_path_along_best_axis_1e-16_ohm_m2": 32.7, "resistivity_times_mean_free_path_along_worst_axis_1e-16_ohm_m2": 58.2}, "ground_state": {"method": "r²SCAN", "program": "dft", "energy_above_hull_meV_per_atom": 79, "magnetic_order": "antiferromagnetic"}, "notes_on_the_results": {"notes": ["The plasma frequency is 1.41 eV in the ab plane and 0.97 along c, with a root mean square of 1.28. On their own k-mesh, these sums have 0.56 states per eV and atom at the Fermi level.", "The resistivity times λ is 32.7 × 10⁻¹⁶ Ω m² in the ab plane and 58.2 along c, with a harmonic mean of 38.3.", "The remaining notes are on the crystal's structure and ground state.", "In its magnetic order, a distortion strains the crystal by up to 2.2% and shifts atoms by up to 0.05 Å, which is averaged out in the structure that is given.", "The ground state leaves out spin–orbit coupling, which is strong on Rh, and can change or remove the moments, and with them the order and any gap."]}, "run_times": {"this_property": ["r²SCAN single point with band energies, 8 runs (20 atoms, 400 k-points, spin-polarised): from 31 s (bands at 170 k-points) to 2.9 min (bands at 400 k-points) on 16 vCPUs, summing to 10 min.", "BoltzTraP2, band interpolation and Boltzmann transport, 3 runs (20 atoms, 18 bands): from 5 s (170 irreducible k-points) to 9 s (1,202 irreducible k-points) on 4 vCPUs (Intel Xeon), summing to 19 s.", "Together these used 2.8 vCPU-hours."]}}